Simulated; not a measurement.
{"formula": "Y2MgPd9", "space_group": "P4/mmm", "property": "orbital make-up of the electronic states", "method": {"name": "r²SCAN, with Löwdin's projections of the states", "program": "our DFT code", "known_error": "In our tests on 61 crystals, our DFT code and VASP agreed within 0.05 eV on a centre and 1 point on a share nine times in ten, but another choice of orbitals often changes a share by 10 to 60% of itself, and typically moves a centre by 0.1 eV, or by 0.3 for an early metal's d and 0.7 for a metal's p."}, "notes": ["Our DFT code projects the states on free atoms' orbitals, made orthogonal by Löwdin's method, and our own script averages over energy, so counts and shares are approximate.", "A shell's centre is the mean energy of the middle 80% of its filled states, over all its element's atoms, and its marks are the means around their 10% and 90% points. Its count includes its share of the bonds, so a formally empty shell has one too.", "Energies are from the Fermi level, and states are counted down to −12 eV, or −17 for Y 4d. A shell may have gaps between its marks, so its centre is a mean and needn't be a level. Weight in a distant band can pull a mark far out, and the centre too.", "Densities of states are of both spins, and are converged to about 5%, except beside narrow peaks and in dips. Those at the Fermi level are averaged over about 0.1 eV, so beside a steep edge they take in its tail.", "The rest of the states lies in shells that aren't named, such as most elements' outer s, or in no orbital, as between the atoms. Most metals' empty p shells aren't projected on, so their neighbours' counts and shares take in part of that weight.", "The d shell of Y is wide enough to take in part of the neighbours' states, so its weight in the filled states and at the Fermi level can be too high."], "values": {"filled_shells": {"Y 4d": {"electrons_per_atom": 2.0, "centre_eV": -2.77, "lower_mark_eV": -4.4, "upper_mark_eV": -0.6}, "Pd 4d": {"electrons_per_atom": 9.4, "centre_eV": -2.52, "lower_mark_eV": -4.1, "upper_mark_eV": -0.9}}, "states_at_the_fermi_level_per_eV_per_atom": 0.73, "mean_states_per_eV_per_atom_in_ranges_from_the_fermi_level": {"−1.5 to 0 eV": 1.19, "−0.3 to 0 eV": 0.98, "0 to 0.3 eV": 0.41, "0 to 1.5 eV": 0.2}, "shares_at_the_fermi_level_percent": {"Pd 4d": 69, "Y 4d": 10, "the rest": 21}, "states_at_the_fermi_level_per_eV_per_atom_of_its_element": {"Y 4d": 0.45, "Pd 4d": 0.67}}, "structure": {"cell": {"a": 4.064, "c": 12.02}, "sites": [["Y", "2g", 0, 0, 0.3268], ["Mg", "1a", 0, 0, 0], ["Pd", "1c", 0.5, 0.5, 0], ["Pd", "2e", 0, 0.5, 0.5], ["Pd", "2h", 0.5, 0.5, 0.33], ["Pd", "4i", 0, 0.5, 0.1567]], "relaxed_in": "r²SCAN", "starting_structure": "a calculated one from the Alexandria database"}, "ground_state": {"method": "r²SCAN", "program": "our DFT code", "energy_above_hull_meV_per_atom": 13, "magnetic_order": "none"}, "notes_on_the_results": {"notes": ["Within 1.5 eV of the Fermi level the density of states, per eV and atom and averaged over about 0.1 eV, is highest (2.27) at the lower end of that range. Within 1.5 eV of the Fermi level it is lowest (0.071) at +1.35 eV."]}, "run_times": {"this_property": ["Our DFT code, r²SCAN single point with density of states (12 atoms, 243 k-points, 1,536-point k-mesh for the density of states): 19 s on 16 vCPUs (AMD EPYC)."]}}